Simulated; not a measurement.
{"formula": "La5Pt2O12", "space_group": "C2/m", "property": "relaxed structure and formation energy", "method": {"name": "r²SCAN", "program": "our DFT code", "known_error": "On oxides and halides in our tests, it missed measured formation enthalpies by 0.07 eV per atom and volumes by 1% on average. Its competing phases and elements may have used any of our builds. Put on one zero, their energies agreed within 0.13 meV per atom in nine of ten, but about one magnetic run in fifty ended in another state."}, "notes": ["A learned potential took the relaxation's first steps, and DFT finished it. No distortion of lower symmetry was looked for, except any that an order of spins or orbitals brings, so the crystal may be unstable against one.", "The values with spin–orbit coupling rest on a further run, with no atom moved and the spins started along c. All the others leave it out. In our tests on six compounds, our DFT code and VASP differed by 0.01 eV per atom on average in the coupling's effect on the formation energy.", "The hull is built from a list of measured and predicted phases of these elements, in the same method. Most of those were relaxed by a learned potential and then loosely by DFT, which in a few left the potential's cell as it was.", "In our tests the cohesive energies of 22 transition metals missed by 0.4 eV per atom on average, and a compound carries its elements' errors in proportion.", "The states at the Fermi level are averaged over about 0.1 eV.", "A label such as La1 counts that element's sites, in the structure's order.", "The formation energy is relative to double hcp La, fcc Pt and O₂ molecules.", "Our list of phases has no other structure of this formula, so none was compared.", "Without a U, r²SCAN can turn an insulating oxide or halide with moments into a metal.", "r²SCAN can give a metal moments that are too large, or that the real one lacks, and can choose the wrong order."], "caution": "Some of these results are doubtful; see the notes after them.", "values": {"formation_energy_eV_per_atom": -2.721, "energy_above_hull_meV_per_atom": 0, "cohesive_energy_eV_per_atom": 6.15, "band_gap_eV": 0.0, "states_at_fermi_level_per_eV_per_atom": 0.3, "unenhanced_sommerfeld_coefficient_mJ_per_K2_per_mol_of_atoms": 0.72, "density_g_per_cm3": 7.22, "volume_Å3_per_atom": 15.46, "magnetic_order": "ferromagnetic", "kind_of_order_is_decided_in_this_method": false, "net_moment_μB_per_formula_unit": 1.0, "formation_energy_with_spin_orbit_eV_per_atom": -2.735, "band_gap_with_spin_orbit_eV": 0.0, "states_at_fermi_level_with_spin_orbit_per_eV_per_atom": 0.42, "dimensions_of_bonding": 3, "is_polar": false, "nearest_neighbours_Å": {"Pt–O": 1.99, "La–O": 2.4}, "neighbours": {"La1": "6 O (4 at 2.44 and 2 at 2.55 Å) [LaO₆ octahedron, angles 77 to 103°]", "La2 and La3": "7 O at 2.40 to 2.53 Å", "Pt": "6 O (2 at 1.99, 2 at 2.00 and 2 at 2.03 Å) [PtO₆ octahedron, angles 80 to 100°]", "O1": "2 Pt at 1.99 Å (100° apart) and 1 La at 2.55 Å", "O2": "2 Pt at 2.03 Å (100° apart) and 2 La at 2.52 and 2.53 Å", "O3": "4 La (1 at 2.43, 1 at 2.44 and 2 at 2.47 Å)", "O4": "1 Pt at 2.00 Å and 3 La (1 at 2.40 and 2 at 2.52 Å)"}, "shortest_distances_of_other_pairs_Å": {"Pt–Pt": 3.04, "La–Pt": 3.51, "La–La": 3.68}, "lowest_mixture_of_other_formulas": [{"formula": "La3Pt3O11", "space_group": "Pn-3", "share_of_atoms": 0.597, "formation_energy_eV_per_atom": -2.091, "structure_is_from": "the Materials Project"}, {"formula": "La2O3", "space_group": "P-3m1", "share_of_atoms": 0.351, "formation_energy_eV_per_atom": -3.683, "structure_is_from": "the Materials Project"}, {"formula": "La2O2(O2)", "space_group": "C2/m", "share_of_atoms": 0.053, "formation_energy_eV_per_atom": -3.141, "structure_is_by_analogy": true}], "energy_above_that_mixture_meV_per_atom": -16}, "structure": {"cell": {"a": 13.006, "b": 6.159, "c": 7.675, "beta": 107.09}, "sites": [["La", "2a", 0, 0, 0], ["La", "4i", 0.3049, 0, 0.1425], ["La", "4i", 0.3043, 0, 0.6627], ["Pt", "4h", 0, 0.2467, 0.5], ["O", "4i", 0.0001, 0, 0.3329], ["O", "4i", 0.4992, 0, 0.6687], ["O", "8j", 0.153, 0.2472, 0.0763], ["O", "8j", 0.1606, 0.2602, 0.5805]], "relaxed_in": "r²SCAN", "before_relaxation": {"source": "a calculated one from the Alexandria database", "space_group": "C2/m", "cell": {"a": 13.048, "b": 6.209, "c": 7.705, "beta": 107.12}, "sites": [["La", "2a", 0, 0, 0], ["La", "4i", 0.304, 0, 0.1419], ["La", "4i", 0.3041, 0, 0.6628], ["Pt", "4h", 0, 0.247, 0.5], ["O", "4i", 0.0001, 0, 0.3307], ["O", "4i", 0.4992, 0, 0.6711], ["O", "8j", 0.153, 0.2468, 0.076], ["O", "8j", 0.1622, 0.2616, 0.5814]]}}, "notes_on_the_results": {"notes": ["Through its 6 O, La1 shares edges with 2 La, and corners with 8 La (La–O–La 124°) and 4 Pt. Through its 7 O, La2 shares edges with 7 La and 2 Pt, and corners with 3 La. Through its 7 O, La3 shares edges with 6 La and 2 Pt, and corners with 3 La and 2 Pt. Through its 6 O, Pt shares edges with 4 La and 2 Pt, and corners with 4 La.", "The relaxed crystal is itself among the listed phases, one from Alexandria.", "The magnetic order is undecided, since the lowest states are too close to rank with confidence."]}, "run_times": {"relaxation_and_ground_state": ["The learned potential PET-MAD, first guess at the structure, which DFT may not use (19 atoms): 15 s on 4 vCPUs (AMD EPYC).", "Our DFT code, r²SCAN single point (19 atoms, 36 k-points, spin-polarised): 18 s on 4 vCPUs (AMD EPYC).", "Our DFT code, r²SCAN single point, 20 runs: from 6 s (19 atoms, 120 k-points, light settings) to 43 s (38 atoms, 162 k-points, spin-polarised) on 16 vCPUs (AMD EPYC), summing to 7.2 min.", "Our DFT code, r²SCAN relaxation (19 atoms, 135 k-points, spin-polarised, 5 steps): 21 s on 16 vCPUs (AMD EPYC).", "Our DFT code, r²SCAN single point with band energies, 2 runs (19 atoms, 324 k-points, spin-polarised): 28 s (bands at 74 k-points) and 71 s (bands at 252 k-points) on 16 vCPUs (AMD EPYC).", "Our DFT code, r²SCAN single point with density of states (19 atoms, 75 k-points, 600-point k-mesh for the density of states, spin-polarised): 32 s on 16 vCPUs (AMD EPYC).", "Our DFT code, r²SCAN+SOC single point with density of states (19 atoms, 75 k-points, 600-point k-mesh for the density of states): 6.8 min on 16 vCPUs (AMD EPYC).", "Together these used 4.5 vCPU-hours."]}}